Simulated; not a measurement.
{"formula": "Zn2TiO4", "space_group": "P4_322", "property": "point defect", "of": {"defect": "Al on Zn's site", "site": ["Zn", "4a", 0, 0.2432, 0]}, "method": {"name": "HSE06 supercell at one k-point, with the atoms held where r²SCAN left them after a search in PBEsol, and corrected for its size", "program": "VASP 6.6.1, with our DFT code for the band gap and the permittivities, and pydefect 0.10.1 for the correction", "known_error": "Twenty donors' levels were 0.13 eV from measured ones on average, but the eight deeper than 0.1 eV were 0.3 off and the worst 1.2."}, "notes": ["Charges from +1 to −1 were calculated, in a supercell of 112 atoms whose images lie 11.9 Å apart. There, at one mean-value k-point, away from Γ, VASP relaxed eleven defect structures with PBEsol, and then, with r²SCAN, the best at each charge that the defect held. A relaxation stops, often at its first step in the second functional, once it is predicted to gain under 4 meV more in the first or 8 meV in the second, and that gain is counted. One that runs out of steps may have up to 50 meV left. The size correction (after Kumagai and Oba) uses a static permittivity of 20 to 27 by axis. Of two sites it is on the one that is lowest at a charge of +1, by 0.59 eV in PBEsol. Its other charges were started only there, and on another site its levels may differ.", "Only the nearest neighbours are listed, so longer bonds may be left out.", "In such a compound of Ti, HSE06's gap may be too wide as well as too narrow, and the levels' depths err with it.", "The remaining notes are on the crystal's structure and ground state.", "The gap in r²SCAN is typically 20 to 30% too narrow, by our tests."], "caution": "Some of these results are doubtful; see the notes after them.", "values": {"host_band_gap_eV": 4.16, "stable_charges": [1, 0], "further_charges_may_be_stable": true, "transition_levels": [{"charges": "+1/0", "above_valence_band_eV": 3.63, "below_conduction_band_eV": 0.53}]}, "structure": {"cell": {"a": 5.999, "c": 8.38}, "sites": [["Zn", "4a", 0, 0.2432, 0], ["Zn", "4c", 0.2534, 0.2534, 0.625], ["Ti", "4b", 0.5, 0.2376, 0], ["O", "8d", 0.0244, 0.2646, 0.2503], ["O", "8d", 0.265, 0.4844, 0.0168]], "relaxed_in": "r²SCAN", "starting_structure": "a measured one from the Crystallography Open Database"}, "ground_state": {"method": "r²SCAN", "program": "our DFT code", "energy_above_hull_meV_per_atom": 13, "magnetic_order": "none"}, "notes_on_the_results": {"notes": ["VASP then ran HSE06 on two of the defect's structures and on the perfect cell, with the atoms held. Those are the states that were stable in r²SCAN or might become so, and the hybrid hasn't tested any other charge. The valence-band top is the perfect cell's highest level, moved by r²SCAN's step from its k-point to the true top, and the gap of 4.2 eV is HSE06's by our DFT code.", "As the Fermi level rises through the gap, the defect's charge goes from +1 to 0. (+1/0) lies 3.63 eV above the valence-band top and 0.53 eV below the conduction-band bottom. No negative state was found to be stable in the gap (but no starting structure put a second electron into the first one's distortion).", "Counting from the valence-band top, the study from r²SCAN's energies, in the same gap, has (+1/0) at 3.54 eV. That study's energy at a charge of 0 isn't plain r²SCAN's, whose self-interaction tends to spread a carrier. The trapped electron's energy is taken from its orbital, as calculated in the same structure without that carrier.", "At a charge of +1, it has 6 O at 1.91 to 1.95 Å, where Zn had 6 O at 2.06 to 2.15 Å. At a charge of 0, with one unpaired electron and 69% of the atoms' spin on one Ti, it has 6 O at 1.90 to 1.95 Å, where Zn had 6 O at 2.06 to 2.15 Å.", "With self-interaction taken out, the study in r²SCAN traps an electron 0.62 eV from the conduction-band bottom, at a charge of 0. Methods can differ by half an eV or more on such a carrier, even on one structure.", "At a charge of −1 the extra electrons spread widely from each of the search's usual starting structures that settled in PBEsol, whose conduction band lies too low. So four distorted starting structures were relaxed again at a k-point where that band lies 0.16 eV higher. None gave a settled structure with those electrons localised in the gap. A DX centre isn't ruled out."]}, "run_times": {"this_property": ["Our DFT code, r²SCAN single point (28 atoms, 36 k-points): 11 s on 4 vCPUs (AMD EPYC 9R45).", "Our DFT code, HSE06 single point with band energies (28 atoms, 32 k-points, bands at 3 k-points): 2.1 min on 16 vCPUs (AMD EPYC).", "Our DFT code, r²SCAN single point with band energies (28 atoms, 64 k-points, bands at 4 k-points): 30 s on 4 vCPUs (AMD EPYC).", "Our DFT code, r²SCAN DFPT Γ-point phonons, permittivity and Born charges with their ground state (28 atoms, 64 k-points, further k-points of its own for the field's response): 11 min on 4 vCPUs (Intel Xeon Platinum 8259CL).", "pydefect, finite-size charge corrections, 14 runs: 2 to 3 s each on 4 vCPUs (AMD EPYC), summing to 33 s.", "Its runs, timed or not, include those on the perfect crystal, and the semilocal search for the defect's structures."]}}